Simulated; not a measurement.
{"formula": "RhF5", "space_group": "C2/c", "property": "band gap", "method": {"name": "HSE06, without phonons or spin–orbit coupling", "program": "dft", "known_error": "In our one test on a magnet of a 4d or 5d metal HSE06's gap was about 2 eV wider than the measured one, and in 44 magnetic insulators of 3d metals it missed by 0.7 eV on average."}, "notes": ["Whether the gap is direct is judged in the zone of the magnetic cell, which is twice as large as the crystal's primitive cell and folds its bands.", "The remaining notes are on the crystal's structure and ground state.", "r²SCAN+rVV10 can choose the wrong magnetic order, or give one to a crystal that really has none."], "caution": "The crystal's structure or ground state is in some doubt; see the notes after the results.", "values": {"band_gap_eV": 1.74, "gap_type": "indirect, but nearly direct", "least_direct_gap_eV": 1.75}, "structure": {"cell": {"a": 9.41, "b": 4.805, "c": 7.092, "beta": 112.27}, "sites": [["Rh", "4a", 0, 0, 0], ["F", "4e", 0, 0.1729, 0.25], ["F", "8f", 0.0952, 0.3147, 0.9537], ["F", "8f", 0.1911, 0.1445, 0.6386]], "relaxed_in": "r²SCAN+rVV10", "starting_structure": "a calculated one from the Alexandria database"}, "ground_state": {"method": "r²SCAN+rVV10", "program": "dft", "energy_above_hull_meV_per_atom": 39, "band_gap_eV": 0.27, "magnetic_order": "antiferromagnetic"}, "notes_on_the_results": {"notes": ["The remaining notes are on the crystal's structure and ground state.", "The crystal lies 39 meV per atom above another structure of this formula, a measured one (COD 4343680) in space group P2_1/c.", "The ground state leaves out spin–orbit coupling, which is strong on Rh, and can change or remove the moments, and with them the order and any gap."]}, "run_times": {"this_property": ["HSE06 single point with band energies (24 atoms, 45 k-points, bands at 9 k-points, spin-polarised): 90 s on 16 vCPUs (AMD EPYC)."]}}